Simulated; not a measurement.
{"formula": "Na5Li3Ti2S8", "space_group": "C2/c", "property": "band gap", "method": {"name": "HSE06, without phonons or spin–orbit coupling, but for the values that name the coupling", "program": "dft", "known_error": "In our tests on 150 semiconductors to which it gave 1 to 4 eV, HSE06 missed the measured gap by 0.3 eV on average, and was up to about 1 eV too narrow in ionic ones."}, "notes": ["Coordinates of k are in the reciprocal axes of the conventional cell."], "values": {"band_gap_eV": 3.38, "gap_type": "indirect", "valence_top_at": "Γ", "conduction_bottom_at": "zone-boundary point k = (1, 0, 0)", "least_direct_gap_eV": 3.47, "least_direct_gap_at": "zone-boundary point k = (1, 0, 0)", "band_gap_with_spin_orbit_eV": 3.37}, "structure": {"cell": {"a": 17.586, "b": 9.64, "c": 12.101, "beta": 133.39}, "sites": [["Na", "4e", 0, 0.5082, 0.25], ["Na", "8f", 0.0998, 0.0139, 0.7345], ["Na", "8f", 0.1476, 0.2541, 0.5169], ["Li", "4c", 0.25, 0.25, 0], ["Li", "8f", 0.193, 0.4986, 0.7589], ["Ti", "8f", 0.0838, 0.2649, 0.0326], ["S", "8f", 0.0859, 0.2965, 0.6766], ["S", "8f", 0.1147, 0.2802, 0.2487], ["S", "8f", 0.1287, 0.0537, 0.0075], ["S", "8f", 0.1789, 0.4374, 0.0502]], "relaxed_in": "r²SCAN", "starting_structure": "a calculated one from the Materials Project"}, "ground_state": {"method": "r²SCAN", "program": "dft", "energy_above_hull_meV_per_atom": 0, "band_gap_eV": 2.61, "magnetic_order": "none"}, "notes_on_the_results": {"notes": ["The gap with spin–orbit coupling is HSE06's, less the 0.01 eV that the coupling takes from the gap in r²SCAN on this structure."]}, "run_times": {"this_property": ["HSE06 single point with band energies (36 atoms, 16 k-points, bands at 3 k-points): 30 s on 32 vCPUs (AMD EPYC).", "r²SCAN+SOC single point with band energies (36 atoms, 16 k-points, with a search for the band edges over many further k-points): 36 s on 16 vCPUs (AMD EPYC).", "Together these used 26 vCPU-minutes.", "Of these, the runs added for a study of the band edges with spin–orbit coupling (methods run: r²SCAN+SOC) used 9.6 vCPU-minutes.", "A calculation may also rest on runs that weren't added for it."]}}